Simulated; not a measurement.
{"step": "Ru(tmm)(CO)3* → Ru(CH2C(CH)CH2)(CO)3* + H*", "covered_by": "O*, 8 in the cell, or 5.0 a nm²", "abbreviations": {"tmm": "trimethylenemethane, C4H6"}, "face": "Ru(0001)", "about": "Part of a network of reactions for the thermal atomic layer deposition of Ru on itself. The slab was cut from the crystal at rev-vdW-DF2's lattice (a = 2.711, c = 4.276 Å), and is 6.4 Å thick, with its lowest 50% of atoms held. In rev-vdW-DF2's tests of this slab with Cl, CO and an adatom, a finer k-mesh than the energies' moved an energy of adsorption by up to 0.01 eV (0.5%), a wider cell (where the site was the same) by 0.01 eV (0.6%), and more held layers by 0.07 eV (3.3%), where the percentages are of those energies' mean size.", "method": "Plane-wave PAW DFT in our DFT code. rev-vdW-DF2 made the structures and vibrations, from starts that learned potentials proposed, and r²SCAN+rVV10, optB88-vdW and RPBE are single points on those structures. optB88-vdW is close kin to rev-vdW-DF2, so their agreement shows little. RPBE has no dispersion, so it binds large fragments too weakly, to the slab and to each other. A star marks what is adsorbed. Energies are electronic, with no zero-point energy unless they say so. PET-MAD ran with D3 dispersion. The slab is Ru100, with its lowest 50 atoms held, in a cell of 1.59 nm² by 25 Å, with a dipole correction. Its k-mesh is 2×2 shifted for structures and 3×3 shifted for energies, which are extrapolated from a Gaussian smearing of 0.2 eV. Each energy had a search for lower electronic states. rev-vdW-DF2's also tested for a magnet, and the other methods have spin only where it found one. In a bond or a structure the slab's atoms are marked (s) and the layer's (l), and z is from the slab's highest atom under the layer alone. Atoms count as bonded within 1.22 times the sum of their covalent radii plus 0.1 Å, and hollows of different stacking aren't told apart. Wavenumbers are with the slab held still, so by the reduced mass the stretch of a bond to one of its atoms is too low, by up to about half where that atom is much the lighter. The layer is held still too, so the stretch of a heavy atom's bond to one of its light atoms can be several times too low. The layer's copies are spectators, and whatever the equation names is added to them. Every structure has that same count, which stay whole on the slab but are arranged anew, and its energy is taken against the layer alone, as its own search arranged it, which needn't be the lowest way. What is added can squeeze the spectators into the rest of a small cell, which can cost more than on a wide face at this coverage. Only a metal atom that is added, bare or in a complex, may bond to spectators, and not if one of its ligands is their like. Any other bond to one counts as another species, and so as another step. Whether such a layer would form, or last at a process's temperature, isn't tested here. Each reactant and product is at its lowest found, in a cell of its own with the whole layer. But Ru(tmm)(CO)3* was sought by landing the free molecule, so a lower form may lie behind a barrier. A path may pass through such a form, and the values still count from the given one.", "the_layer_alone_in_rev-vdW-DF2": {"copies_by_their_bonds": {"O to 3 Ru": 8}}, "search": "The learned potential PET-MAD began 18 scans and 40 guesses with the bonds half made, tried tops in 64 further arrangements of the spectators, and refined the lowest. DFT tried 3 of its lowest paths, and a lower one may exist. Moves between sites, of the spectators too, are taken to be faster than the step.", "known_errors": ["Against 15 barriers of small molecules on Ru, Rh, Ir and NiAl, derived from measurements (three are those of functionals that match molecular beams, one of them RPBE), the mean absolute error was 0.41 eV (46% of the mean size) in rev-vdW-DF2, 0.50 (55%) in r²SCAN+rVV10, 0.35 (39%) in optB88-vdW and 0.16 (18%) in RPBE. On average rev-vdW-DF2 put the 7 from the gas 0.56 eV (77%) too low, the 5 splittings on the surface 0.29 eV (31%) too low and the 3 recombinations 0.28 eV (22%) too high. In rev-vdW-DF2, 29 differences between them of over 0.2 eV (0.87 on average) were 58% off, and 86% had the right sign. So rev-vdW-DF2 missed our pass mark (0.2 eV and 25%, with differences under 50% off and 85% right in sign). RPBE met it. Trends between faces are barely tested. No measured case had a halogen, a precursor or a large ligand, or was on Mo or a silicide.", "In all 26 whole reactions that were checked against tabulated enthalpies (of metal halides, carbonyls and RuO₄), all four methods put the way from the gaseous precursor to the film too far uphill, by a mean 1.6 to 1.9 eV a molecule (47% to 57% of the mean size). Their spread doesn't show this error, and how it's shared among the steps is unknown.", "That check is of clean faces. Among spectators only two values were checked, water's binding among O on Ru and CO's barrier to burning among O on Rh (with 0.44 of a layer, against the measured 0.5), and the mean absolute error was 0.18 eV (20% of the mean size) in rev-vdW-DF2, 0.33 (37%) in r²SCAN+rVV10, 0.18 (21%) in optB88-vdW and 0.27 (30%) in RPBE. These are too few for a pass.", "A lower arrangement may exist. A fragment that is no step's reactant has seldom had such a start.", "Of 161 random states and tops on covered faces, a search twice as long from another seed found one lower by over 0.1 eV for 29 (18%), by 1.12 eV at most, and only a higher one for 25. It found one for 1 of the 2 that had none.", "In 14 random cases with no spin in the narrower cells, VASP's r²SCAN+rVV10 gave the saddles' heights over their two ends within 0.008 eV of this program's on average (1.0% of their mean size), and 0.04 eV at worst."], "outcome": "The top is a saddle that was converged on DFT's forces, with a negative curvature along its mode. DFT relaxations from its two sides gave the structures before and after it. Those could stop at 0.05 eV/Å, so either may be a shelf and no true minimum.", "top_above_the_reactants_eV": {"covered": {"rev-vdW-DF2": 0.32, "r²SCAN+rVV10": 0.4, "optB88-vdW": 0.37, "RPBE": 0.35, "range": "0.08 eV, 22% of their mean size (0.08 eV without RPBE)"}, "clean": {"rev-vdW-DF2": 0.36, "r²SCAN+rVV10": 0.38, "optB88-vdW": 0.49, "RPBE": 0.59}}, "top_above_the_free_molecule_eV": {"covered": {"rev-vdW-DF2": -2.26, "r²SCAN+rVV10": -2.69, "optB88-vdW": -2.0, "RPBE": 0.3, "range": "2.99 eV, 165% of their mean size (0.69 eV without RPBE)", "signs": "differ, but only by RPBE's"}, "clean": {"rev-vdW-DF2": -3.04, "r²SCAN+rVV10": -3.62, "optB88-vdW": -2.73, "RPBE": -0.48}}, "rise_of_the_top_from_the_clean_face_eV": {"rev-vdW-DF2": 0.78, "r²SCAN+rVV10": 0.93, "optB88-vdW": 0.73, "RPBE": 0.78, "range": "0.20 eV, 25% of their mean size (0.20 eV without RPBE)", "signs": "agree"}, "entrance": "PET-MAD pressed the molecule through the layer onto the slab and lifted it off in several ways, and DFT relaxed only the highest point of the lowest one or two, with the height of its centre held and springs that keep its bonds from stretching far, which can raise it. A point whose layer then moved by over 0.8 Å is passed over, so the easiest way in may be lower. It lay 3.7 Å from the slab, and at -0.32 eV against the free molecule in rev-vdW-DF2. So no clear barrier over the gas was seen, but the potential may hide one further in.", "rates": {"about": "By transition-state theory, at kT/h over the highest in free energy of the top and the two sides, with no tunnelling, diffusion or count of equivalent paths. Where two fragments meet, a constant is per site, and is to be multiplied by both coverages. The adsorbate's atoms vibrate harmonically on a rigid slab, with imaginary modes and those under 50 cm⁻¹ raised to that, which understates the entropy of what is loosely bound. They leave out the layer's own vibrations and the entropy of its arrangements. The products apart have no energy here, so no rise to them is counted.", "°C": [200, 300, 400], "forward": {"rev-vdW-DF2_zero_point_change_to_the_top_eV": -0.13, "rev-vdW-DF2_prefactor_over_the_top_at_300_°C_per_s": "6.4e+12", "log10_rate_constant_per_s": {"rev-vdW-DF2": [10.8, 11.2, 11.5], "r²SCAN+rVV10": [9.9, 10.5, 10.9], "optB88-vdW": [10.2, 10.7, 11.1], "RPBE": [10.4, 10.9, 11.2], "range": [0.9, 0.7, 0.6], "range_without_RPBE": [0.9, 0.7, 0.6]}}, "from_the_gas": {"about": "Of an ideal gas that is trapped at every collision, and then either leaves or takes this step, on 15 sites a nm². It assumes a free way to where the path begins, which may be a ready hole in the layer, so the real chance may be orders of magnitude lower.", "collisions_per_site_and_s_at_10_Pa": [5200.0, 4700.0, 4400.0], "log10_chance_per_collision_if_the_way_in_is_free": {"rev-vdW-DF2": [0.0, 0.0, 0.0], "r²SCAN+rVV10": [0.0, 0.0, 0.0], "optB88-vdW": [0.0, 0.0, 0.0], "RPBE": [-7.4, -7.1, -6.8], "range": [7.4, 7.1, 6.8], "range_without_RPBE": [0.0, 0.0, 0.0]}}}, "in_rev-vdW-DF2": {"apart": {"Ru(tmm)(CO)3*": "Ru to 3 Ru; C to 3 Ru; C to 1 Ru (×2)"}, "along_the_path": {"before": {"eV_against_the_top_on_the_structures_mesh": -0.28, "parting_C2–H3_Å": 1.16, "bonded": "Ru to 3 Ru; C to 3 Ru; H to 1 Ru (×2); C to 1 Ru (×2)"}, "top": {"eV_against_the_top_on_the_structures_mesh": 0.0, "parting_C2–H3_Å": 1.59, "bonded": "Ru to 3 Ru; C to 3 Ru; H to 1 Ru (×2); C to 1 Ru (×2)"}, "after": {"eV_against_the_top_on_the_structures_mesh": -0.43, "parting_C2–H3_Å": 2.71, "bonded": "Ru to 3 Ru; C to 3 Ru; H to 3 Ru; H to 1 Ru; C to 1 Ru (×2)"}}, "at_the_top": {"bonds_to_the_slab_Å": {"Ru1–Ru(s)": [2.68, 2.75, 2.8], "C2–Ru(s)": [2.1, 2.12, 2.25], "H3–Ru(s)": [1.67], "H4–Ru(s)": [1.88], "C12–Ru(s)": [1.99], "C14–Ru(s)": [2.03]}, "own_bonds_Å": {"C2–H4": 1.19, "Ru1–C5": 2.22, "C2–C5": 1.48, "Ru1–C6": 2.24, "C5–C6": 1.43, "Ru1–C9": 2.22, "C5–C9": 1.44, "Ru1–C12": 2.1, "C12–O13": 1.21, "Ru1–C14": 2.14, "C14–O15": 1.18, "Ru1–C16": 1.91, "C16–O17": 1.15}, "bader_charge_e": -0.62, "bader_charges_e": {"Ru1": 0.64, "C2": -0.36, "C5": -0.04, "C6": -0.12, "C9": -0.12, "C12": 0.66, "O13": -1.09, "C14": 0.78, "O15": -1.09, "C16": 0.99, "O17": -1.09}, "work_function_eV": {"the_layer_alone": 5.69, "with_it": 5.37}, "wavenumbers_cm-1": "769i 54 63 82 86 89 109 139 166 201 210 224 270 284 344 352 363 389 402 415 424 436 447 458 477 503 536 580 635 757 786 804 883 915 941 954 995 1264 1289 1371 1434 1447 1629 1811 1839 2024 2103 3024 3035 3117 3120", "to_the_nearest_spectators_Å": ["H10–O(l) 2.47", "C14–O(l) 2.99", "C14–O(l) 3.07"], "structure_Å": "Ru1 0.00 0.00 2.24; C2 -2.69 1.40 1.43; H3 -2.93 2.96 1.63; H4 -3.77 0.99 1.71; C5 -1.89 1.08 2.64; C6 -1.98 -0.21 3.26; H7 -2.66 -0.96 2.84; H8 -1.81 -0.28 4.33; C9 -0.80 1.87 3.13; H10 -0.55 2.81 2.63; H11 -0.62 1.86 4.21; C12 1.99 0.49 1.79; O13 3.09 0.60 2.28; C14 -0.15 -2.12 2.02; O15 -0.24 -2.99 2.81; C16 0.82 -0.40 3.92; O17 1.32 -0.64 4.92; Ru(s) -0.10 -1.72 0.04; Ru(s) -1.43 0.57 -0.04; Ru(s) 1.26 0.56 -0.06; Ru(s) -4.13 0.59 -0.10; Ru(s) -2.78 2.91 -0.03; O(l) 1.20 3.77 1.18; O(l) -2.74 -3.32 1.14; O(l) 2.55 -3.30 1.14"}}, "doubts": ["Some of these results are doubtful; see the notes after them."], "notes_on_the_results": {"doubts": ["In rev-vdW-DF2 1 of 5 starts of Ru(tmm)(CO)3* on the clean face didn't stay as they were. The lowest of those became Ru(tmm)(CO)2* + CO*, 0.20 eV below the given state, which may be short-lived."]}, "run_times": ["a search for a fragment's layers with the learned potential PET-MAD (137 atoms): 3,325 s on 16 vCPUs (AMD EPYC).", "anneals by molecular dynamics, and relaxations with a learned potential, and not DFT (108 atoms): 91 s on one shared H100.", "relaxations with a learned potential, and not DFT (108 atoms): 1 s on one shared H100.", "rev-vdW-DF2 relaxation of a slab in our DFT code, 4 runs (108 atoms): 76 to 169 s each on 16 vCPUs (AMD EPYC).", "rev-vdW-DF2 single point on a slab in our DFT code, with a search for lower electronic states, 4 runs (108 to 125 atoms): 48 to 819 s each on 16 vCPUs (AMD EPYC).", "a search for a fragment's poses with the learned potential PET-MAD (117 atoms): 906 s on 16 vCPUs (AMD EPYC).", "a search for a step's saddles with the learned potential PET-MAD, 2 runs (117 to 125 atoms): 574 to 802 s each on 16 vCPUs (AMD EPYC).", "a search for a fragment's poses among spectators with the learned potential PET-MAD (125 atoms): 1,151 s on 16 vCPUs (AMD EPYC).", "rev-vdW-DF2 search for a saddle and its ends in our DFT code, with the learned potential PET-MAD choosing the steps (125 atoms): 1,474 s on 16 vCPUs (AMD EPYC).", "r²SCAN+rVV10 single point on a slab in our DFT code, with a search for lower electronic states, 2 runs (108 to 125 atoms): 369 to 403 s each on 16 vCPUs (AMD EPYC).", "optB88-vdW single point on a slab in our DFT code, with a search for lower electronic states, 2 runs (108 to 125 atoms): 111 to 115 s each on 16 vCPUs (AMD EPYC).", "RPBE single point on a slab in our DFT code, with a search for lower electronic states, 2 runs (108 to 125 atoms): 74 to 89 s each on 16 vCPUs (AMD EPYC).", "rev-vdW-DF2 force constants of an adsorbate by finite differences in our DFT code, 3 runs (125 atoms): 1,100 to 1,621 s each on 16 vCPUs (AMD EPYC)."]}